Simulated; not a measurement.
{"formula": "Ba3P2S8", "space_group": "R-3m", "property": "spin–orbit splittings at the band edges", "method": {"name": "r²SCAN with spin–orbit coupling", "program": "dft", "known_error": "In our tests on 11 semiconductors with no atom heavier than tellurium, r²SCAN's split-off energies were typically 5% under the measured ones (in Carrier and Wei, arXiv:cond-mat/0403409), while its gaps are usually too narrow, and its spin splittings have had only one test against measurement (Sakano et al., arXiv:1205.3005)."}, "notes": ["The bands, and so the gap, were made self-consistent with spin–orbit coupling, with no atom moved.", "The crystal has an inversion, which with time reversal keeps every level twofold, so no band's spins are split.", "Coordinates of k are in the reciprocal axes of the conventional cell.", "The remaining notes are on the crystal's structure and ground state.", "The gap in r²SCAN+rVV10 is typically 20 to 30% too narrow, by our tests."], "caution": "The crystal's structure or ground state is in some doubt; see the notes after the results.", "values": {"r²SCAN_gap_without_the_coupling_eV": 2.06, "r²SCAN_gap_with_the_coupling_eV": 2.04, "valence_top_at": "zone-boundary point k = (0, 0, 1.5)", "conduction_bottom_at": "Γ", "valence_spin_splitting_meV": 0, "valence_spin_splitting_coefficient_α_eV_Å": 0, "conduction_spin_splitting_meV": 0, "conduction_spin_splitting_coefficient_α_eV_Å": 0}, "structure": {"cell": {"a": 6.585, "c": 26.016}, "sites": [["Ba", "3a", 0, 0, 0], ["Ba", "6c", 0, 0, 0.2129], ["P", "6c", 0, 0, 0.4093], ["S", "6c", 0, 0, 0.3316], ["S", "18h", 0.1644, 0.8356, 0.1019]], "relaxed_in": "r²SCAN+rVV10", "starting_structure": "a calculated one from the Open Quantum Materials Database"}, "ground_state": {"method": "r²SCAN+rVV10", "program": "dft", "energy_above_hull_meV_per_atom": 41, "magnetic_order": "none"}, "notes_on_the_results": {"notes": ["Without the coupling, neither edge is a threefold level that lies clear of the other bands, so no split-off energy is given.", "The remaining notes are on the crystal's structure and ground state.", "The crystal lies 41 meV per atom above another structure of this formula, one from the Materials Project in space group P2_1/c."]}, "run_times": {"this_property": ["r²SCAN single point, 2 runs (13 atoms): 5 s (36 k-points) and 10 s (196 k-points) on 4 vCPUs (AMD EPYC).", "r²SCAN single point with band energies, 2 runs (13 atoms, 36 k-points): 6 s (bands at 7 k-points) and 13 s (bands at 39 k-points) on 4 vCPUs (AMD EPYC).", "r²SCAN+SOC single point with band energies (13 atoms, 36 k-points, with a search for the band edges over many further k-points): 10 s on 16 vCPUs (AMD EPYC).", "Together these used 4.9 vCPU-minutes."]}}